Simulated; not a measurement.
{"formula": "Sr2AlNbO6", "space_group": "Fm-3m", "property": "Seebeck coefficient against doping and temperature", "of": {"carriers": "holes"}, "method": {"name": "Boltzmann equation at a constant relaxation time, on HSE06's bands with spin–orbit coupling, as our own script fitted them to its levels and r²SCAN's", "program": "The DFT code and BoltzTraP2 26.3.1"}, "notes": ["BoltzTraP2 interpolated the bands from 66 k-points that symmetry leaves distinct, and misses further points near the edges by about 1 meV.", "Each mass is that of one parabolic band with as many holes and the same conductivity or Seebeck coefficient.", "While one sign of carrier conducts, the coefficient depends on how the relaxation time changes with energy, and not on its length. The second set of values has scattering in proportion to the density of states, which in doped crystals missed measurements by more, nearly always falling short, and sometimes had the wrong sign.", "Doping only moves the Fermi level in the static crystal's bands, which is crude at 10²¹ per cm³. Phonon drag and polarons are left out, and whether the crystal can be so doped or so heated isn't calculated.", "The remaining notes are on the crystal's structure and ground state.", "In a wide-gap oxide of Ti, V, Nb, Ta, Mo or W, the gap in r²SCAN is typically 0 to 15% below the measured edge of absorption, by our tests."], "caution": "Some of these results are doubtful; see the notes after them.", "structure": {"cell": {"a": 7.788}, "sites": [["Sr", "8c", 0.25, 0.25, 0.25], ["Al", "4a", 0, 0, 0], ["Nb", "4b", 0.5, 0.5, 0.5], ["O", "24e", 0.2455, 0, 0]], "relaxed_in": "r²SCAN", "starting_structure": "a calculated one from the Materials Cloud three-dimensional crystals database, as copied in the data set Massive Atomic Diversity"}, "values": {"net_doping_per_cm3": [1e+18, 1e+19, 1e+20, 1e+21], "seebeck_coefficient_microvolt_per_K": {"300 K": [705, 507, 313, 141], "600 K": [796, 597, 400, 208], "900 K": [836, 638, 440, 243]}, "seebeck_coefficient_with_scattering_by_density_of_states_microvolt_per_K": {"300 K": [629, 431, 243, 102], "600 K": [751, 553, 357, 181], "900 K": [810, 611, 414, 225]}, "conductivity_over_relaxation_time_1e18_per_ohm_m_s": {"300 K": [0.017, 0.17, 1.6, 16], "600 K": [0.016, 0.16, 1.6, 16], "900 K": [0.016, 0.16, 1.6, 16]}, "fermi_level_below_the_valence_band_top_eV": {"300 K": [-0.14, -0.08, -0.02, 0.07], "600 K": [-0.34, -0.22, -0.1, 0.04], "900 K": [-0.56, -0.38, -0.2, -0.01]}, "conductivity_mass_in_electron_masses": {"300 K": [1.7, 1.7, 1.7, 1.7], "600 K": [1.7, 1.7, 1.7, 1.8], "900 K": [1.8, 1.8, 1.8, 1.8]}, "seebeck_mass_in_electron_masses": {"300 K": [5.2, 5.2, 5.2, 5.6], "600 K": [5.2, 5.2, 5.2, 5.1], "900 K": [4.7, 4.7, 4.7, 4.6]}, "highest_power_factor_over_relaxation_time_1e10_W_per_m_K2_s": {"300 K": 32, "600 K": 69, "900 K": 93}, "doping_at_that_power_factor_per_cm3": {"300 K": 1e+21, "600 K": 1e+21, "900 K": 1e+21}, "seebeck_coefficient_at_that_power_factor_microvolt_per_K": {"300 K": 141, "600 K": 208, "900 K": 243}, "gap_of_these_bands_eV": 4.48}, "ground_state": {"method": "r²SCAN", "program": "dft", "energy_above_hull_meV_per_atom": 0, "magnetic_order": "none"}, "notes_on_the_results": {"notes": ["The bands are r²SCAN's, corrected by a fit to HSE06's own levels at 40 k-points. Near the edges the fit misses a point that is left out of it by about 1 meV, on average.", "The bands have a gap of 4.48 eV, against a gap of 3.46 eV in r²SCAN with spin–orbit coupling.", "Within 0.3 eV of their top, the valence bands have maxima at Γ (one valley, shared by 2 bands) and at Γ (one valley, 0.02 eV lower).", "The highest power factor is sought among the dopings of 10¹⁷ to 10²¹ per cm³ that give the coefficient the carriers' own sign, and leave the Fermi level within 0.5 eV of the gap. At 300, 600 and 900 K it is still rising at one of those limits."], "on_the_method": {"known_error": "In our only tests with gaps over 1 eV in r²SCAN, on three oxides and TiCoSb, whose gaps reach 2.2 eV, it fell short of all 14 measured coefficients, typically by a third."}}, "run_times": {"this_property": ["r²SCAN+SOC single point with band energies, 4 runs (10 atoms, 4×4×4 k-mesh): from 8 s (bands at 5 k-points) to 16 s (bands at 20 k-points) on 4 vCPUs (AMD EPYC), summing to 44 s.", "r²SCAN+SOC single point with band energies (10 atoms, 4×4×4 k-mesh, bands at 59 k-points): 13 s on 16 vCPUs (AMD EPYC).", "Gaussian-process model of a hybrid's correction to the bands, 3 runs: 1 s each on 4 vCPUs (Intel Xeon), summing to 3 s.", "HSE06+SOC single point with band energies, 2 runs (10 atoms, 4×4×4 k-mesh, light settings): 54 s (bands at 14 k-points) and 67 s (bands at 18 k-points) on 16 vCPUs (AMD EPYC).", "BoltzTraP2, band interpolation and Boltzmann transport (10 atoms, 9 bands, 66 irreducible k-points): 11 s on 4 vCPUs (Intel Xeon).", "BoltzTraP2, band interpolation and search for valleys (10 atoms, 9 bands, 66 irreducible k-points): 5 s on 4 vCPUs (Intel Xeon).", "Together these used 40 vCPU-minutes."]}}